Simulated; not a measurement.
{"formula": "Zr2Ru5GeB2", "space_group": "P4/mbm", "property": "plasma frequency and Fermi velocity", "method": {"name": "r²SCAN", "program": "The DFT code and BoltzTraP2 26.3.1", "known_error": "In our tests on 28 metals, its plasma frequencies missed the measured ones by 13% in the median and were mostly too high, most of all in the magnets Fe and FeSn, at 1.7 and 2.6 times the measured."}, "notes": ["BoltzTraP2 interpolated the bands from 220 irreducible k-points. The sums over the Fermi surface are at 300 K, without spin–orbit coupling. The plasma frequency is Drude's, unscreened. All electrons are taken to have one mean free path λ, which isn't calculated. Correlations that make electrons heavier are left out."], "structure": {"cell": {"a": 9.329, "c": 3.054}, "sites": [["Zr", "4g", 0.1752, 0.6752, 0], ["Ru", "2c", 0, 0.5, 0.5], ["Ru", "8j", 0.0696, 0.2142, 0.5], ["Ge", "2a", 0, 0, 0], ["B", "4g", 0.3765, 0.8765, 0]], "relaxed_in": "r²SCAN", "starting_structure": "a calculated one from the Alexandria database"}, "values": {"plasma_frequency_eV": 3.33, "rms_fermi_velocity_1e5_m_per_s": 4.16, "resistivity_times_mean_free_path_1e-16_ohm_m2": 20.2, "lowest_plasma_frequency_eV": 2.23, "highest_plasma_frequency_eV": 4.83, "resistivity_times_mean_free_path_along_best_axis_1e-16_ohm_m2": 10.9, "resistivity_times_mean_free_path_along_worst_axis_1e-16_ohm_m2": 35.4}, "ground_state": {"method": "r²SCAN", "program": "dft", "energy_above_hull_meV_per_atom": 0, "magnetic_order": "none"}, "notes_on_the_results": {"notes": ["The plasma frequency is 2.23 eV in the ab plane and 4.83 along c, with a root mean square of 3.33. On their own k-mesh, these sums have 0.33 states per eV and atom at the Fermi level.", "The resistivity times λ is 35.4 × 10⁻¹⁶ Ω m² in the ab plane and 10.9 along c, with a harmonic mean of 20.2."]}, "run_times": {"this_property": ["r²SCAN single point with band energies, 5 runs (20 atoms, 162 k-points): from 19 s (bands at 96 k-points) to 65 s (bands at 320 k-points) on 16 vCPUs, summing to 2.7 min.", "BoltzTraP2, band interpolation and Boltzmann transport, 3 runs (20 atoms, 10 bands): from 6 s (96 irreducible k-points) to 7 s (220 irreducible k-points) on 4 vCPUs (AMD EPYC), summing to 20 s.", "Together these used 45 vCPU-minutes."]}}